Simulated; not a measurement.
{"formula": "LaGe3", "space_group": "P6_3/mmc", "property": "electric field gradients and quadrupole couplings", "method": {"name": "r²SCAN", "program": "dft", "known_error": "In our tests on 74 crystals, 83 quadrupole couplings of various elements lay typically 10% from the measured ones, and within 25% four times in five, though small ones can be far off."}, "notes": ["The gradients are for atoms at rest. Vzz is the tensor's principal value of largest size. A coupling is the size of eQVzz/h, for the isotope's tabulated quadrupole moment Q (Stone, IAEA, INDC(NDS)-0833, 2021)."], "caution": "Some of these results are doubtful; see the notes after them.", "structure": {"cell": {"a": 6.427, "c": 4.924}, "sites": [["La", "2c", "1/3", "2/3", 0.25], ["Ge", "6h", 0.8614, 0.7228, 0.25]], "relaxed_in": "r²SCAN", "starting_structure": "a calculated one from the Alexandria database"}, "values": {"sites": {"La": {"Vzz_1e21_V_per_m2": 6.64, "asymmetry": 0.0, "Vzz_axis": "along c", "isotope": "139La", "quadrupole_coupling_size_MHz": 33.1, "highest_NQR_line_MHz": 7.08}, "Ge": {"Vzz_1e21_V_per_m2": -6.77, "asymmetry": 0.98, "isotope": "73Ge", "quadrupole_coupling_size_MHz": 32.1, "highest_NQR_line_MHz": 4.91}}}, "ground_state": {"method": "r²SCAN", "program": "dft", "energy_above_hull_meV_per_atom": 88, "magnetic_order": "none"}, "notes_on_the_results": {"notes": ["At Ge, a coarser mesh of k-points may change the gradient by up to a quarter, or by 0.04 × 10²¹ V/m² where it is small.", "Where the asymmetry is near 1, Vzz's sign and axis say little.", "The remaining notes are on the crystal's structure and ground state.", "Another structure of this formula, one built by analogy in space group Cmcm, lies 9 meV per atom below the crystal."]}, "run_times": {"this_property": ["r²SCAN single point with electric field gradients (8 atoms, 2,873 k-points): 13 s on 16 vCPUs (AMD EPYC).", "r²SCAN single point with electric field gradients (8 atoms, 1,300 k-points): 21 s on 4 vCPUs (AMD EPYC).", "Together these used 4.9 vCPU-minutes."]}}